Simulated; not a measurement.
{"formula": "Bi2(SO4)3", "space_group": "C2/c", "property": "relaxed structure and formation energy", "method": {"name": "r²SCAN", "program": "dft", "known_error": "On oxides and halides in our tests, it missed measured formation enthalpies by 0.07 eV per atom and volumes by 1% on average. Its competing phases and elements may have used one too. Put on one zero, their energies agreed within 0.13 meV per atom in nine of ten, but about one magnetic run in fifty ended in another state."}, "notes": ["A learned potential took the relaxation's first steps, and DFT finished it. No distortion of lower symmetry was looked for, except any that an order of spins or orbitals brings, so the crystal may be unstable against one.", "The values with spin–orbit coupling rest on a further run, with no atom moved. All the others leave it out. In our tests on four compounds of Pb, formation energies lay 0.12 eV per atom below measured enthalpies on average without the coupling, and 0.03 below with it.", "The hull is built from a list of measured and predicted phases of these elements, in the same method. Most of those were relaxed by a learned potential and then loosely by DFT, which in a few left the potential's cell as it was.", "Without spin–orbit coupling, which lowers free atoms of Tl, Pb, Bi and Po, the cohesive energy is too high.", "A label such as S1 counts that element's sites, in the structure's order.", "The formation energy is relative to rhombohedral Bi, orthorhombic S₈ and O₂ molecules.", "The relaxed crystal is itself among the listed phases, one from the Materials Project.", "With spin–orbit coupling a gap in r²SCAN is usually too narrow, so it needn't be nearer the real one than the gap without."], "structure": {"cell": {"a": 17.425, "b": 6.807, "c": 8.354, "beta": 101.54}, "sites": [["Bi", "8f", 0.1498, 0.1051, 0.0526], ["S", "4e", 0, 0.9294, 0.25], ["S", "8f", 0.189, 0.4088, 0.6937], ["O", "8f", 0.0214, 0.1907, 0.8993], ["O", "8f", 0.0694, 0.0558, 0.2439], ["O", "8f", 0.1424, 0.409, 0.1659], ["O", "8f", 0.1516, 0.2544, 0.5847], ["O", "8f", 0.1982, 0.3521, 0.8697], ["O", "8f", 0.2286, 0.056, 0.3262]], "relaxed_in": "r²SCAN", "before_relaxation": {"source": "a calculated one from the Materials Project", "space_group": "C2/c", "cell": {"a": 17.32, "b": 6.787, "c": 8.251, "beta": 101.54}, "sites": [["Bi", "8f", 0.1502, 0.1023, 0.0478], ["S", "4e", 0, 0.9232, 0.25], ["S", "8f", 0.1885, 0.4103, 0.6915], ["O", "8f", 0.0208, 0.1962, 0.9012], ["O", "8f", 0.0701, 0.0489, 0.2463], ["O", "8f", 0.142, 0.4079, 0.1653], ["O", "8f", 0.1515, 0.2562, 0.5807], ["O", "8f", 0.198, 0.3512, 0.8691], ["O", "8f", 0.2286, 0.0541, 0.3273]]}}, "values": {"formation_energy_eV_per_atom": -1.469, "energy_above_hull_meV_per_atom": 0, "cohesive_energy_eV_per_atom": 4.26, "band_gap_eV": 5.03, "gap_is_direct": false, "least_direct_gap_eV": 5.07, "density_g_per_cm3": 4.83, "volume_Å3_per_atom": 14.28, "magnetic_order": "none", "formation_energy_with_spin_orbit_eV_per_atom": -1.399, "band_gap_with_spin_orbit_eV": 3.91, "least_direct_gap_with_spin_orbit_eV": 3.92, "dimensions_of_bonding": 3, "is_polar": false, "nearest_neighbours_Å": {"S–O": 1.46, "Bi–O": 2.29}, "neighbours": {"Bi": "9 O at 2.29 to 2.89 Å", "S1 and S2": "4 O at 1.46 to 1.50 Å", "O1, O3 and O4": "1 S at 1.46 to 1.48 Å and 1 Bi at 2.29 to 2.46 Å (S–O–Bi 111 to 141°)", "O2 and O6": "1 S at 1.49 to 1.50 Å and 2 Bi (1 at 2.35 to 2.44 and 1 at 2.78 to 2.89 Å)", "O5": "1 S at 1.50 Å and 2 Bi at 2.53 and 2.61 Å"}, "shortest_distances_of_other_pairs_Å": {"Bi–S": 3.16}, "lowest_mixture_of_other_formulas": [{"formula": "Bi2O(SO4)2", "space_group": "P-1", "share_of_atoms": 0.574, "formation_energy_eV_per_atom": -1.482}, {"formula": "Bi2S6O21", "space_group": "P-1", "share_of_atoms": 0.426, "formation_energy_eV_per_atom": -1.36, "structure_is_from": "the Materials Project"}], "energy_above_that_mixture_meV_per_atom": -38}, "measured": ["Measured on Bi2(SO4)3 (phase not stated): density 5.08 g/cm³.", "Measured on Bi2(SO4)3 (phase not stated): formation enthalpy -607.1 kcal/mol (298 K).", "Measured on Bi2(SO4)3 (phase not stated): formation enthalpy -1.549 eV/atom (298 K).", "Measured on Bi2(SO4)3 (phase not stated): formation enthalpy -2544.3 kJ/mol (298 K)."], "notes_on_the_results": {"notes": ["Through its 9 O, Bi shares edges with 3 Bi and 2 S, and corners with 5 S. Through its 4 O, S1 shares edges with 2 Bi, and corners with 2 Bi. Through its 4 O, S2 shares an edge with 1 Bi, and corners with 4 Bi.", "Learned potentials relaxed some other structures of this formula and put them higher, and DFT didn't calculate them, so one may still be lower. Of those with another symmetry than this one, the nearest are in space groups R-3 and P2_1/c, and are estimated to lie about 30 and 35 meV per atom higher.", "No moments survive from a start with parallel spins.", "The band gap is indirect, from a point near k = (0, 0.29, 0) to the zone-boundary point k = (0.5, 0.5, 0). At their nearest, the two edges' k-points lie 0.27 Å⁻¹ apart. The least direct gap lies at a point near k = (0, 0.35, 0). Here k is in the reciprocal axes of the conventional cell.", "Without spin–orbit coupling, a wide gap in r²SCAN of an oxide of Bi is typically within about 10% of the measured edge of absorption."]}, "run_times": {"relaxation_and_ground_state": ["The learned potential PET-MAD, first guess at the structure, which DFT may not use (34 atoms): 15 s on 4 vCPUs (AMD EPYC).", "r²SCAN single point (34 atoms, 30 k-points, spin-polarised): 3 s on one H100 GPU.", "r²SCAN single point, 2 runs (34 atoms): 15 s (15 k-points) and 44 s (100 k-points) on 4 vCPUs (Intel Xeon 6975P-C).", "r²SCAN relaxation (34 atoms, 30 k-points, 7 steps): 15 s on 16 vCPUs (AMD EPYC).", "r²SCAN single point with band energies, 2 runs (34 atoms, 30 k-points): 29 s (bands at 31 k-points) and 77 s (bands at 65 k-points) on 4 vCPUs.", "r²SCAN+SOC single point with band energies (34 atoms, 15 k-points, bands at 12 k-points): 79 s on 4 vCPUs (Intel Xeon 6975P-C).", "r²SCAN+SOC single point with band energies (34 atoms, 15 k-points, with a search for the band edges over many further k-points): 82 s on 16 vCPUs (Intel Xeon).", "Together these used 43 vCPU-minutes and 3 s of an H100."]}}